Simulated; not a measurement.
{"formula": "PdGaF6", "space_group": "P-1", "property": "electronic permittivity and Born charges", "method": {"name": "HSE06 perturbation theory, with the ions held, on the structure from r²SCAN, in its magnetic order", "program": "dft", "known_error": "In our tests of HSE06 on 15 magnetic insulators, beside four in which it gave no value or didn't finish, the electronic permittivity was typically 6% from the measured one, and no crystal's mean error was much over 10%, except in two compounds of Eu, whose values were 20 and 51% too high, but no tested crystal had a moment on a 4d or 5d metal."}, "notes": ["The indices and the reflectance, at normal incidence, hold well below the gap and above the vibrations, and the polarisability is by Clausius and Mossotti's relation. A single permittivity is a mean over directions, and the single index and the reflectance follow from the mean electronic permittivity. The principal indices are listed lowest first, and the birefringence is their spread.", "Tensors have x along a and y in the plane of a and b, and a Born tensor is that of the atom at its site's listed position, with a row for each direction of the field. An element's sites are numbered in the structure's order.", "The structure's stability wasn't tested in HSE06.", "The remaining notes are on the crystal's structure and ground state.", "r²SCAN can choose the wrong magnetic order, or give one to a crystal that really has none."], "caution": "Some of these results are doubtful; see the notes after them.", "structure": {"cell": {"a": 4.908, "b": 4.927, "c": 5.304, "alpha": 62.81, "beta": 89.69, "gamma": 61.44}, "sites": [["Pd", "1a", 0, 0, 0], ["Ga", "1f", 0.5, 0, 0.5], ["F", "2i", 0.1132, 0.1437, 0.2526], ["F", "2i", 0.2507, 0.1523, 0.7433], ["F", "2i", 0.4198, 0.4571, 0.2697]], "relaxed_in": "r²SCAN", "starting_structure": "a calculated one from the Alexandria database"}, "values": {"electronic_permittivity": 2.84, "refractive_index": 1.69, "principal_refractive_indices": [1.652, 1.686, 1.717], "birefringence": 0.065, "reflectance_below_the_gap": 0.065, "electronic_polarisability_Å3_per_formula_unit": 8.75, "electronic_permittivity_tensor": [[2.83, 0.04, -0.04], [0.04, 2.76, 0.02], [-0.04, 0.02, 2.94]], "born_charges_e": [{"site": "Pd", "mean": 3.05, "tensor": [[3.07, 0.38, -0.06], [-0.13, 2.94, 0.12], [-0.12, 0.12, 3.14]]}, {"site": "Ga", "mean": 3.69, "tensor": [[3.63, -0.87, 0.02], [0.81, 3.42, 0.13], [0.05, 0.15, 4.02]]}, {"site": "F1", "mean": -1.11, "tensor": [[-1.21, -0.36, -0.7], [-0.52, -0.92, -0.49], [-0.73, -0.43, -1.2]]}, {"site": "F2", "mean": -1.1, "tensor": [[-1.38, 0.44, 0.77], [0.25, -0.75, -0.29], [0.74, -0.34, -1.17]]}, {"site": "F3", "mean": -1.16, "tensor": [[-0.76, 0.16, -0.05], [-0.08, -1.51, 0.65], [0.02, 0.64, -1.21]]}]}, "ground_state": {"method": "r²SCAN", "program": "dft", "energy_above_hull_meV_per_atom": 53, "magnetic_order": "antiferromagnetic"}, "notes_on_the_results": {"notes": ["Where the gap without exact exchange is narrow or closed, as it is here, HSE06's electronic permittivity can be far off.", "The remaining notes are on the crystal's structure and ground state.", "Without a U, the gap in r²SCAN of a compound with moments on an open d shell can be several times too narrow."]}, "run_times": {"this_property": ["HSE06 single point (16 atoms, 48 k-points, spin-polarised): 41 s on 16 vCPUs (Intel Xeon).", "HSE06 DFPT permittivity and Born charges with their ground state (16 atoms, 48 k-points, further k-points of its own for the field's response, spin-polarised): 9.5 min on 32 vCPUs (Intel Xeon).", "Together these used 5.3 vCPU-hours."]}}